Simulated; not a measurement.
{"formula": "K2IrO4", "space_group": "C2/m", "property": "relaxed structure and formation energy", "method": {"name": "r²SCAN", "program": "Our DFT code, and our DFT code for spin–orbit coupling, in r²SCAN's locally collinear form", "known_error": "On oxides and halides in our tests, it missed measured formation enthalpies by 0.07 eV per atom and volumes by 1% on average. Its competing phases and elements may have used any of our builds. Put on one zero, their energies agreed within 0.13 meV per atom in nine of ten, but about one magnetic run in fifty ended in another state."}, "notes": ["A learned potential took the relaxation's first steps, and DFT finished it. No distortion of lower symmetry was looked for, except any that an order of spins or orbitals brings, so the crystal may be unstable against one.", "The values with spin–orbit coupling rest on a further run, with no atom moved and the spins started along c. All the others leave it out. In our tests on six compounds, our DFT code and VASP differed by 0.01 eV per atom on average in the coupling's effect on the formation energy.", "The hull is built from a list of measured and predicted phases of these elements, in the same method. Most of those were relaxed by a learned potential and then loosely by DFT, which in a few left the potential's cell as it was.", "In our tests the cohesive energies of 22 transition metals missed by 0.4 eV per atom on average, and a compound carries its elements' errors in proportion.", "A label such as O1 counts that element's sites, in the structure's order.", "The formation energy is relative to bcc K, fcc Ir and O₂ molecules.", "Our list of phases has no other structure of this formula, so none was compared.", "Its gap is called direct or indirect in the zone of the magnetic cell, which is twice as large as the crystal's primitive cell and folds its bands.", "Its two gaps alone don't show whether spin–orbit coupling has inverted the bands.", "The magnetic orders were compared without spin–orbit coupling, which is strong on Ir, and can change which is lowest.", "r²SCAN can choose the wrong magnetic order, or give one to a crystal that really has none."], "caution": "Some of these results are doubtful; see the notes after them.", "values": {"formation_energy_eV_per_atom": -1.285, "energy_above_hull_meV_per_atom": 3, "cohesive_energy_eV_per_atom": 4.17, "band_gap_eV": 0.21, "gap_is_direct": false, "least_direct_gap_eV": 0.35, "density_g_per_cm3": 5.42, "volume_Å3_per_atom": 14.65, "magnetic_order": "antiferromagnetic", "kind_of_order_is_decided_in_this_method": true, "net_moment_μB_per_formula_unit": 0.0, "formation_energy_with_spin_orbit_eV_per_atom": -1.305, "band_gap_with_spin_orbit_eV": 0.31, "dimensions_of_bonding": 3, "is_polar": false, "nearest_neighbours_Å": {"Ir–O": 1.82, "K–O": 2.68}, "neighbours": {"K": "8 O (7 at 2.68 to 2.81 and 1 at 3.23 Å) and 2 K at 3.16 Å", "Ir": "6 O (2 at 1.82 and 4 at 2.01 Å) [IrO₆ octahedron, uneven bonds, angles 77 to 103°]", "O1": "1 Ir at 1.82 Å and 5 K (2 at 2.73, 2 at 2.81 and 1 at 3.23 Å)", "O2": "2 Ir at 2.01 Å (103° apart) and 3 K (1 at 2.68 and 2 at 2.71 Å)"}, "shortest_distances_of_other_pairs_Å": {"Ir–Ir": 3.16, "K–Ir": 3.34}, "lowest_mixture_of_other_formulas": [{"formula": "K3IrO5", "space_group": "C2/m", "share_of_atoms": 0.643, "formation_energy_eV_per_atom": -1.322, "structure_is_from": "our own calculations"}, {"formula": "KIrO3", "space_group": "Pn-3", "share_of_atoms": 0.357, "formation_energy_eV_per_atom": -1.227, "structure_is_from": "the Materials Project"}], "energy_above_that_mixture_meV_per_atom": 3}, "structure": {"cell": {"a": 11.108, "b": 3.158, "c": 6.6, "beta": 117.68}, "sites": [["K", "4i", 0.3377, 0, 0.3173], ["Ir", "2a", 0, 0, 0], ["O", "4i", 0.0427, 0, 0.3024], ["O", "4i", 0.3763, 0, 0.9451]], "relaxed_in": "r²SCAN", "before_relaxation": {"source": "a calculated one from the Alexandria database", "space_group": "C2/m", "cell": {"a": 11.403, "b": 3.208, "c": 6.687, "beta": 118.23}, "sites": [["K", "4i", 0.3382, 0, 0.3149], ["Ir", "2a", 0, 0, 0], ["O", "4i", 0.0411, 0, 0.3034], ["O", "4i", 0.3777, 0, 0.9421]]}}, "notes_on_the_results": {"notes": ["Through its 6 O, Ir shares edges with 2 Ir. That count leaves out K.", "The relaxed crystal is itself among the listed phases, one from Alexandria.", "In its magnetic order, a distortion strains the crystal by up to 0.5% and shifts atoms by up to 0.01 Å, which is averaged out in the structure that is given. Before that averaging, Ir has 6 O (2 at 1.82, 2 at 1.99 and 2 at 2.03 Å).", "Without a U, the gap in r²SCAN of a compound with moments on an open d shell can be several times too narrow.", "The two runs' gaps are 0.31 eV with the coupling and 0.22 eV without it. The gap with the coupling is given as it stands, so its difference from the ground state's own gap includes the change of PAW data. The spins' common axis was held where it started, and another may be lower in energy.", "With spin–orbit coupling, Ir's spin density can point many ways within each atom, and r²SCAN has no unique form for that. The run with it takes the locally collinear form, which follows the spin's direction at each point. The gap and Ir's spin can depend strongly on that choice, and on the code. The projected form, which is our DFT code's default and takes only the spin along one axis, tends to give narrower gaps, and the multicollinear form wider ones. None is known to be the most accurate. We haven't tested this form's energies or densities of states against another code."]}, "run_times": {"relaxation_and_ground_state": ["The learned potential PET-MAD, first guess at the structure, which DFT may not use (7 atoms): 12 s on 4 vCPUs (AMD EPYC).", "Our DFT code, r²SCAN single point, 8 runs (7 atoms): from 6 s (189 k-points, light settings) to 30 s (240 k-points, spin-polarised, light settings) on 4 vCPUs (Intel Xeon), summing to 2.0 min.", "Our DFT code, r²SCAN single point, 9 runs (spin-polarised): from 7 s (14 atoms, 120 k-points, light settings) to 60 s (14 atoms, 480 k-points) on 16 vCPUs, summing to 2.7 min.", "Our DFT code, r²SCAN relaxation, 2 runs (spin-polarised): 41 s (7 atoms, 400 k-points, 7 steps) and 3.2 min (14 atoms, 480 k-points, 13 steps) on 16 vCPUs (Intel Xeon).", "Our DFT code, r²SCAN single point with band energies, 2 runs (14 atoms, 480 k-points, spin-polarised): 65 s (bands at 60 k-points) and 70 s (bands at 359 k-points) on 16 vCPUs (Intel Xeon).", "Our DFT code, r²SCAN single point with band energies (14 atoms, 72 k-points, bands at 16 k-points, spin-polarised): 71 s on 4 vCPUs (Intel Xeon).", "Our DFT code, r²SCAN+SOC single point with band energies (14 atoms, 72 k-points, bands at 16 k-points, with a search for the band edges over many further k-points): 6.6 min on 4 vCPUs (Intel Xeon).", "Together these used 3.0 vCPU-hours."]}}